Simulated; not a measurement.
{"formula": "La2Rh2Zn3", "space_group": "C2/m", "property": "plasma frequency and Fermi velocity", "method": {"name": "r²SCAN", "program": "The DFT code and BoltzTraP2 26.3.1", "known_error": "In our tests on 28 metals, its plasma frequencies missed the measured ones by 13% in the median and were mostly too high, most of all in the magnets Fe and FeSn, at 1.7 and 2.6 times the measured."}, "notes": ["BoltzTraP2 interpolated the bands from 1102 irreducible k-points. The sums over the Fermi surface are at 300 K, without spin–orbit coupling. The plasma frequency is Drude's, unscreened. All electrons are taken to have one mean free path λ, which isn't calculated. Correlations that make electrons heavier are left out."], "structure": {"cell": {"a": 9.937, "b": 4.081, "c": 7.572, "beta": 113.38}, "sites": [["La", "4i", 0.3608, 0, 0.2403], ["Rh", "4i", 0.3729, 0, 0.8019], ["Zn", "2a", 0, 0, 0], ["Zn", "4i", 0.1487, 0, 0.4449]], "relaxed_in": "r²SCAN", "starting_structure": "a calculated one from the Alexandria database"}, "values": {"plasma_frequency_eV": 3.35, "rms_fermi_velocity_1e5_m_per_s": 4.24, "resistivity_times_mean_free_path_1e-16_ohm_m2": 19.7, "lowest_plasma_frequency_eV": 2.79, "highest_plasma_frequency_eV": 3.96, "resistivity_times_mean_free_path_along_best_axis_1e-16_ohm_m2": 14.8, "resistivity_times_mean_free_path_along_worst_axis_1e-16_ohm_m2": 26.3}, "ground_state": {"method": "r²SCAN", "program": "dft", "energy_above_hull_meV_per_atom": 26, "magnetic_order": "none"}, "notes_on_the_results": {"notes": ["The plasma frequency is 3.96 eV along b, 3.19 at 3° from the normal to the bc plane and 2.79 at 3° from c, with a root mean square of 3.35. On their own k-mesh, these sums have 0.48 states per eV and atom at the Fermi level.", "The resistivity times λ is 14.8 × 10⁻¹⁶ Ω m² along b, 21.4 at 11° from the normal to the bc plane and 26.3 at 11° from c, with a harmonic mean of 19.7."]}, "run_times": {"this_property": ["r²SCAN single point with band energies, 5 runs (7 atoms, 384 k-points): from 12 s (bands at 409 k-points) to 22 s (bands at 1,102 k-points) on 16 vCPUs (AMD EPYC), summing to 79 s.", "BoltzTraP2, band interpolation and Boltzmann transport, 3 runs (7 atoms, 4 bands): from 3 s (144 irreducible k-points) to 7 s (1,102 irreducible k-points) on 4 vCPUs (AMD EPYC), summing to 13 s.", "Together these used 22 vCPU-minutes."]}}